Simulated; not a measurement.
{"property": "how strain changes a hop's barrier", "host": "germanium", "formula": "Ge", "defect": "Te on a site of Ge paired with a vacancy of Ge", "symbol": "Te_Ge–v_Ge", "method": "Plane-wave PAW DFT, in a supercell of 256 sites with one k-point away from Γ, Gaussian smearing of 0.01 eV and no symmetry, at 0 K and without vibrations, dispersion or spin–orbit coupling. The starts are the lowest form and the highest saddle of the lowest path for long-range travel that a search with elastic bands had found in r²SCAN, without strain and with an older build. That path keeps the vacancy within 4.8 Å of the guest. r²SCAN relaxed the atoms to 0.005 eV/Å without strain, and to 0.01 at each strain of the series. The saddle, to twice those forces, came from a minimum-mode search that tested its curvature and order once but not its ends, and was mostly followed by relaxations across that mode and our own Newton steps along it. HSE06 and PBEsol each moved the atoms again, without strain. Each method has its own lattice and elastic constants, and its cutoff's middle is 450 eV in r²SCAN, 390 eV in HSE06 and 390 eV in PBEsol. Each relaxed cell was searched for lower electronic states. A strained one starts from the unstrained structure and magnetic order, so another form may come lower under strain. Dipoles come from the stress less the perfect supercell's, averaged over the defect's own symmetry. Charged formation energies have Kumagai and Oba's correction, with r²SCAN's static permittivity and its slope in the strain. Their dipoles take the band edge's own slope, in place of the program's estimated offset. A barrier is a plain difference of energies.", "known_error": "This kind missed its check against measurements. The main methods missed five measured migration volumes, all small, by 93% of their mean size on average. Only one was in a host with a gap, germanium, where r²SCAN has the right sign but over twice the size. No saddle's anisotropy was checked. A migration volume can depend on the supercell's size, mostly in oxides and Ge. In r²SCAN a larger supercell changed 13 of 77 migration volumes by over 10% and 0.5 Å³, with a median of 19% among those. Ten of them were among the 32 in oxides, and two among the five in Ge.", "definitions": "Strain and stress are positive in tension. The conventional cell's a lies along x and its b in the plane of x and y, and tensors are listed as xx, yy, zz, yz, xz and xy. The elastic dipole is minus the formation energy's slope in the strain, with the atoms' chemical potentials fixed. The relaxation volume is that energy's slope in the pressure, where 1 Å³ is 6.24 meV/GPa. It's the crystal's change of volume at a fixed number of sites. An atom's listed neighbours are only its nearest, and may leave out bonds that are over about a tenth longer. So these volumes and the series leave out the new site that a vacancy's atom may take elsewhere, which its formation volume and enthalpy would include. A charged defect's values depend on where its electrons go, and have the Fermi level tied to the valence band's top unless they name the conduction band. Where a strain splits either edge, dipoles and slopes take its mean. Germanium's gap and conduction edge are taken at L, as in the real crystal, though a method can put Γ lower. The barrier is the saddle's energy over the lowest form's, which needn't lie beside it, and leaves out the defect's formation. The migration dipole is the saddle's less the mean over the lowest form's orientations, and a positive migration volume means that pressure raises the barrier. Under biaxial strain the crystal is a film on the named plane with a free face, and under uniaxial stress a bar along the named direction with free sides, both by linear elasticity. Slopes are for the printed orientation under each equivalent plane or direction. The series takes at each sign the one that lowers the energy most, as if the defect could turn, and does so for the form and the saddle separately, so it gives the easiest copy of this hop, which needn't be enough for long-range travel. The barrier's slopes hold only while a strain splits the lowest form's orientations by less than kT.", "notes": ["In this host relaxation volumes, and the slopes that follow from them, depend on the supercell's size. In r²SCAN a larger supercell changed 9 of 13 tested states' relaxation volumes in this host by 12 to 36%.", "This charge needn't be the stable one at a given Fermi level."], "host_crystal": {"space_group": "Fd-3m", "a_b_c_Å": {"r²SCAN": [5.676, 5.676, 5.676], "HSE06": [5.686, 5.686, 5.686], "PBEsol": [5.676, 5.676, 5.676]}, "volume_per_atom_Å3": {"r²SCAN": 22.86, "HSE06": 22.98, "PBEsol": 22.85}, "bulk_modulus_GPa": {"r²SCAN": 72, "HSE06": 72, "PBEsol": 68}, "elastic_constants_in_r²SCAN_GPa": {"C11": 127, "C12": 44, "C44": 67}, "band_gap_eV": {"r²SCAN": 0.43, "HSE06": 0.74, "PBEsol": 0.09}, "gap_under_pressure_meV_per_GPa": {"r²SCAN": 46.5, "HSE06": 50.6, "PBEsol": 44.1}}, "lowest_form": {"charge": -2, "net_spin_μB": 0, "structure_in_r²SCAN": {"point_group_within_0.04_Å": "3m", "in_words": "One Te has 3 Ge at 2.70 Å, and lies 0.34 Å from a site of Ge, which in the perfect crystal has 4 neighbours at a mean 2.46 Å. A site of Ge, which in the perfect crystal has 4 neighbours at a mean 2.46 Å, is empty, with 3 Ge at 2.04 Å and 1 Te at 2.12 Å from its middle. The host's other largest moves are Ge by 0.42 Å, Ge by 0.42 Å and Ge by 0.41 Å.", "nearest_atoms_Å": ["Te 0.61 0.61 0.61", "Ge -1.79 0.56 -1.79", "Ge 0.56 -1.79 -1.79", "Ge -1.79 -1.79 0.56", "Ge 2.29 -0.68 2.29", "Ge -0.68 2.29 2.29", "Ge 2.29 2.29 -0.68"]}, "Bader_charges_and_volumes_in_r²SCAN": "Te -0.14 e and 33.0 Å³", "elastic_dipole_eV": {"r²SCAN": [-2.6, -2.6, -2.6, -0.6, -0.6, -0.6], "HSE06": [-2.8, -2.8, -2.8, -0.4, -0.4, -0.4], "PBEsol": [-4.2, -4.2, -4.2, -0.1, -0.1, -0.1]}, "relaxation_volume_Å3": {"r²SCAN": -5.7, "HSE06": -6.3, "PBEsol": -9.9}, "relaxation_volume_with_the_Fermi_level_at_the_conduction_band_Å3": {"r²SCAN": -20.6, "HSE06": -22.5, "PBEsol": -24.1}}, "saddle": {"charge": -2, "net_spin_μB": 0, "structure_in_r²SCAN": {"point_group_within_0.04_Å": "1", "in_words": "One Te has 4 Ge at 2.69 to 2.78 Å, and lies on a site of Ge, which in the perfect crystal has 4 neighbours at a mean 2.46 Å. A site of Ge, which in the perfect crystal has 4 neighbours at a mean 2.46 Å, is empty, with 1 Ge at 1.48 Å and 3 Ge at 2.03 to 2.12 Å from its middle. The host's other largest moves are Ge by 0.99 Å, Ge by 0.47 Å, Ge by 0.43 Å and Ge by 0.38 Å.", "nearest_atoms_Å": ["Te 2.11 -0.70 0.72", "Ge -1.30 1.63 0.10", "Ge -0.92 -0.42 -1.93", "Ge -3.30 -0.46 0.52", "Ge -3.29 2.00 -1.92", "Ge 3.70 -2.26 2.24", "Ge 3.66 0.85 -0.87", "Ge 0.52 -2.19 -0.93", "Ge 0.37 1.00 2.07"]}, "Bader_charges_and_volumes_in_r²SCAN": "Te -0.30 e and 34.5 Å³", "elastic_dipole_eV": {"r²SCAN": [-3.0, -2.9, -2.1, -1.8, -2.7, -1.5], "HSE06": [-3.4, -3.3, -2.5, -1.6, -2.6, -1.5], "PBEsol": [-4.8, -4.6, -3.9, -1.3, -2.3, -1.1]}, "relaxation_volume_Å3": {"r²SCAN": -6.0, "HSE06": -6.8, "PBEsol": -10.4}, "relaxation_volume_with_the_Fermi_level_at_the_conduction_band_Å3": {"r²SCAN": -20.9, "HSE06": -23.0, "PBEsol": -24.6}}, "hop": {"largest_moves_between_its_ends": "Ge by (1.3, -1.2, -1.3) Å, Ge by (-1.3, -1.3, -1.3) Å and Ge by (-1.1, 1.1, -1.2) Å", "barrier_eV": {"r²SCAN": 1.34, "HSE06": 1.32, "PBEsol": 1.02}, "migration_dipole_eV": {"r²SCAN": [-0.5, -0.3, 0.4, -1.8, -2.7, -1.5], "HSE06": [-0.6, -0.4, 0.4, -1.6, -2.6, -1.5], "PBEsol": [-0.6, -0.4, 0.3, -1.3, -2.3, -1.1]}, "migration_volume_Å3": {"r²SCAN": -0.3, "HSE06": -0.5, "PBEsol": -0.5}, "slopes_of_the_barrier": {"meV_per_%_of_biaxial_strain": {"(0 0 1)": {"r²SCAN": 11, "HSE06": 13, "PBEsol": 12}, "(0 1 0)": {"r²SCAN": -2, "HSE06": -1, "PBEsol": -1}, "(1 0 0)": {"r²SCAN": -4, "HSE06": -3, "PBEsol": -4}}, "meV_per_%_of_strain_under_uniaxial_stress": {"[1 1 0]": {"r²SCAN": 21, "HSE06": 21, "PBEsol": 17}, "[1 -1 0]": {"r²SCAN": -10, "HSE06": -9, "PBEsol": -5}, "[1 0 -1]": {"r²SCAN": -29, "HSE06": -27, "PBEsol": -24}, "[0 1 1]": {"r²SCAN": 16, "HSE06": 15, "PBEsol": 11}, "[1 0 1]": {"r²SCAN": 27, "HSE06": 26, "PBEsol": 23}, "[0 1 -1]": {"r²SCAN": -20, "HSE06": -18, "PBEsol": -15}}}, "classical_rates_with_an_assumed_prefactor_of_1e13_per_s": {"at_400_°C": {"log10_of_hops_per_s": {"r²SCAN": 3.0, "HSE06": 3.1, "PBEsol": 5.3}, "factor_at_1_GPa_of_pressure": {"r²SCAN": 1.0, "HSE06": 1.1, "PBEsol": 1.1}, "range_of_the_methods_in_decades": 2.4}}}, "agreement_of_the_methods": "Each of the defect's volumes and slopes has 3 methods. Of the 12 that aren't close to zero, they agree on every sign, and their range is a median 23% of the largest size.", "series_in_r²SCAN": {"hydrostatic_pressure": {"volume_change_%": [-1.5, 0.0, 1.5], "pressure_GPa": [1.12, 0.0, -1.04], "lowest_form": {"mean_distance_from_Te_to_its_3_nearest_Ge_Å": [2.692, 2.699, 2.708], "mean_distance_from_an_empty_site_of_Ge_to_its_neighbours_Å": [2.03, 2.061, 2.092]}, "saddle": {"mean_distance_from_Te_to_its_4_nearest_Ge_Å": [2.716, 2.729, 2.742], "mean_distance_from_an_empty_site_of_Ge_to_its_neighbours_Å": [1.908, 1.928, 1.948]}, "barrier_eV": [1.338, 1.338, 1.341]}, "biaxial_strain_on_(0 0 1)_unless_another_is_named": {"strain_%": [-2.0, -1.0, 0.0, 1.0, 2.0], "stress_GPa": [-3.03, -1.46, 0.0, 1.35, 2.52], "volume_change_per_unit_strain": 1.3, "lowest_form": {"mean_distance_from_Te_to_its_3_nearest_Ge_Å": [2.686, 2.693, 2.699, 2.707, 2.713], "mean_distance_from_an_empty_site_of_Ge_to_its_neighbours_Å": [2.012, 2.035, 2.061, 2.089, 2.122]}, "saddle": {"plane": ["(0 0 1)", "(0 0 1)", null, "(1 0 0)", "(1 0 0)"], "mean_distance_from_Te_to_its_4_nearest_Ge_Å": [2.711, 2.72, 2.729, 2.742, 2.753], "mean_distance_from_an_empty_site_of_Ge_to_its_neighbours_Å": [1.896, 1.911, 1.928, 1.947, 1.966]}, "barrier_eV": [1.312, 1.326, 1.338, 1.334, 1.333]}, "uniaxial_stress_along_[1 1 0]_unless_another_is_named": {"strain_%": [-1.0, 0.0, 1.0], "stress_GPa": [-1.42, 0.0, 1.34], "volume_change_per_unit_strain": 0.64, "lowest_form": {"direction": ["[1 1 0]", null, "[1 -1 0]"], "mean_distance_from_Te_to_its_3_nearest_Ge_Å": [2.7, 2.699, 2.707], "mean_distance_from_an_empty_site_of_Ge_to_its_neighbours_Å": [2.049, 2.061, 2.076]}, "saddle": {"direction": ["[1 0 1]", null, "[1 0 -1]"], "mean_distance_from_Te_to_its_4_nearest_Ge_Å": [2.723, 2.729, 2.737], "mean_distance_from_an_empty_site_of_Ge_to_its_neighbours_Å": [1.927, 1.928, 1.946]}, "barrier_eV": [1.32, 1.338, 1.314]}}, "run_times": ["r²SCAN relaxation and search for lower states of the perfect supercell, in the DFT code (256 atoms): 252 s on 32 vCPUs (AMD EPYC).", "r²SCAN relaxation and search for lower states, in the DFT code (255 atoms): 330 s on 32 vCPUs (AMD EPYC).", "r²SCAN relaxations and searches for lower states under strain of the perfect supercell, in the DFT code, 7 runs (256 atoms): 372 to 753 s each on 32 vCPUs (AMD EPYC).", "r²SCAN relaxations and searches for lower states under strain, in the DFT code (255 atoms): 4,060 s on 32 vCPUs (Intel Xeon).", "r²SCAN saddle search and search for lower states, in the DFT code (255 atoms): 1,429 s on 32 vCPUs (Intel Xeon).", "r²SCAN saddle searches and searches for lower states under strain, in the DFT code (255 atoms): 2,870 s on 32 vCPUs (AMD EPYC).", "HSE06 relaxation and search for lower states of the perfect supercell, in the DFT code (256 atoms): 84 s on one H200.", "HSE06 relaxation and search for lower states, in the DFT code (255 atoms): 81 s on one H200.", "HSE06 saddle search and search for lower states, in the DFT code (255 atoms): 91 s on one H200.", "PBEsol relaxation and search for lower states of the perfect supercell, in the DFT code (256 atoms): 150 s on 32 vCPUs (AMD EPYC).", "PBEsol relaxation and search for lower states, in the DFT code (255 atoms): 234 s on 32 vCPUs (Intel Xeon).", "PBEsol saddle search and search for lower states, in the DFT code (255 atoms): 241 s on 32 vCPUs (AMD EPYC)."]}